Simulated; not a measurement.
{"formula": "Ca3PtN", "space_group": "Pnma", "property": "electric field gradients and quadrupole couplings", "method": {"name": "r²SCAN", "program": "dft", "known_error": "In our tests on 74 crystals, 83 quadrupole couplings of various elements lay typically 10% from the measured ones, and within 25% four times in five, though small ones can be far off."}, "notes": ["The gradients are for atoms at rest. Vzz is the tensor's principal value of largest size. A coupling is the size of eQVzz/h, for the isotope's tabulated quadrupole moment Q (Stone, IAEA, INDC(NDS)-0833, 2021). A site's number counts its element's sites in the structure's order.", "Spin–orbit coupling is left out, which can move the gradients at and beside Pt. In our tests it moved some heavy elements' by next to nothing, and Bi's in Bi₂Se₃ by over half."], "caution": "Some of these results are doubtful; see the notes after them.", "structure": {"cell": {"a": 6.735, "b": 9.48, "c": 6.648}, "sites": [["Ca", "4c", 0.0133, 0.25, 0.0654], ["Ca", "8d", 0.2095, 0.0341, 0.7095], ["Pt", "4c", 0.4628, 0.25, 0.9909], ["N", "4a", 0, 0, 0]], "relaxed_in": "r²SCAN", "starting_structure": "a calculated one from the Alexandria database"}, "values": {"sites": {"Ca1": {"Vzz_1e21_V_per_m2": -9.16, "asymmetry": 0.12, "isotope": "43Ca", "quadrupole_coupling_size_MHz": 9.04, "highest_NQR_line_MHz": 1.93}, "Ca2": {"Vzz_1e21_V_per_m2": -8.76, "asymmetry": 0.02, "isotope": "43Ca", "quadrupole_coupling_size_MHz": 8.64, "highest_NQR_line_MHz": 1.85}, "Pt": {"Vzz_1e21_V_per_m2": null}, "N": {"Vzz_1e21_V_per_m2": -0.21, "asymmetry": 0.77, "Vzz_axis": "at 32° to its shortest bond (to Ca)", "isotope": "14N", "quadrupole_coupling_size_MHz": 0.102, "highest_NQR_line_MHz": 0.097}}}, "ground_state": {"method": "r²SCAN", "program": "dft", "energy_above_hull_meV_per_atom": 37, "magnetic_order": "none"}, "notes_on_the_results": {"notes": ["In 10²¹ V/m², Vzz comes out as −5.57 (asymmetry 0.93) at Pt. That isn't given as a value, since it's what is left of large parts that cancel, on which our codes have disagreed.", "At N, a coarser mesh of k-points changes the gradient by 9%.", "By Löwdin's projections, N's p orbital along the axis of Vzz holds 1.45 electrons, and the two across it 1.45 each on average. These counts move charge from anions to cations, so they compare only between sites with like neighbours, and to about 0.03 electron. In our tests an imbalance of under 0.2 electron followed the gradient poorly.", "At Ca1 and Ca2, a coarser mesh of k-points may change the gradient by up to a quarter, or by 0.04 × 10²¹ V/m² where it is small.", "Where the asymmetry is near 1, Vzz's sign and axis say little."]}, "run_times": {"this_property": ["r²SCAN single point with electric field gradients, 2 runs (20 atoms): 15 s (216 k-points) and 24 s (480 k-points) on 16 vCPUs (AMD EPYC).", "r²SCAN single point (20 atoms, 216 k-points): 21 s on 16 vCPUs (AMD EPYC).", "Together these used 16 vCPU-minutes."]}}